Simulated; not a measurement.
{"formula": "CaPd3In5", "space_group": "Cmcm", "property": "optical response and colour of a metal", "method": {"name": "r²SCAN", "program": "dft", "known_error": "In our tests on 21 metals, its reflectance near 633 nm missed the measured one by 4 percentage points in the median, but by 19 to 28 in copper, TiN and AuAl₂, and in an earlier test by 38 in VN."}, "notes": ["The spectrum is that of independent particles, without local fields or spin–orbit coupling. The free electrons' damping isn't calculated, but taken as 0.1 eV. The transitions between bands are smeared by 0.1 eV, and their lifetimes, which would smooth peaks and dips, are left out.", "A reflectance is a flat surface's at normal incidence, and the colour is that of its mirror reflection in daylight. They and ε are means over polarisations. The film is free-standing and has that mean ε, and the sunlight is AM1.5G. The sphere is far smaller than the wavelength, and a value for a range is a mean over photon energy.", "The lowest plasmon is taken as the first energy at which ε₁ rises through zero with an ε₂ under 2, or under 5 if that zero is sharp. The strongest peak of energy loss can lie far higher. Over 8 eV ε₁ often grazes zero, so the plasmon can be many eV wide, and another zero could have counted. Its energy hasn't been tested against measurement."], "caution": "The crystal's structure or ground state is in some doubt; see the notes after the results.", "values": {"unscreened_plasma_energy_of_free_electrons_eV": 3.95, "least_unscreened_plasma_energy_over_polarisations_eV": 2.88, "polarisation_of_plasmon_and_onset": "along a", "lowest_plasmon_eV": 10.88, "interband_onset_eV": null, "reflectance_percent": {"450 nm": 54, "550 nm": 59, "633 nm": 62, "650 nm": 63}, "permittivity_at_633_nm": {"ε1": -8.1, "ε2": 14}, "interband_ε2": {"0.5 eV": 82, "0.75 eV": 71, "1 eV": 60, "1.25 eV": 33, "1.5 eV": 19, "2 eV": 14, "3 eV": 9.4, "5 eV": 4.7}, "plasmonic_quality_−ε1/ε2_at_633_nm": 0.56, "colour_CIELAB": {"L*": 81, "a*": 1, "b*": 4, "C*": 4}, "sunlight_absorbed_by_an_opaque_piece_percent": 33, "daylight_through_a_10_nm_film_percent": 31, "width_of_hyperbolic_range_eV": 0.0, "absorption_of_a_small_sphere_in_water_um2_per_um3": {"400 to 700 nm": 22, "700 to 1350 nm": 4.2}, "mean_interband_ε2_from_800_to_2500_nm": 52}, "structure": {"cell": {"a": 4.247, "b": 14.028, "c": 13.913}, "sites": [["Ca", "4c", 0, 0.1697, 0.25], ["Pd", "4c", 0, 0.8504, 0.25], ["Pd", "8f", 0, 0.3941, 0.5476], ["In", "4a", 0, 0, 0], ["In", "8f", 0, 0.2069, 0.5649], ["In", "8f", 0, 0.4381, 0.1501]], "relaxed_in": "r²SCAN", "starting_structure": "a guess, made by putting other elements into a known structure and scaling its cell"}, "ground_state": {"method": "r²SCAN", "program": "dft", "energy_above_hull_meV_per_atom": 169, "magnetic_order": "none"}, "notes_on_the_results": {"notes": ["The free electrons' plasma energy is 3.95 eV (4.9 along a, 2.9 along b and 3.9 along c). The plasmon is given for light polarised along a, where the crystal conducts best. With the transitions between bands, the lowest plasmon lies at 10.88 eV, where that polarisation's ε₁ rises through zero and ε₂, with the free electrons' part, is 1.0.", "For light polarised along a, the ε₂ of the transitions between bands is already over 1 at 0.3 eV, the lowest energy that is looked at, so no onset is given. A clear window, in which it stays under 1 just above the plasmon, is looked for only where the plasmon lies under 5 eV.", "At 633 nm, depending on the polarisation, it reflects 64% along a, 64% along b and 58% along c, a contrast of 6 points.", "The absorption of a small sphere of it in water has no strong, clear peak between 0.5 and 5 eV, but rises to 103 μm² per μm³ by 5 eV. The sphere's plasmon needs ε₁ near −3.5 and a small ε₂.", "From 0.34 eV to 0.96 eV, ε₁ is negative for one polarisation and positive for another. But to count as hyperbolic it has to be larger in size than ε₂ in both, and no such range is 0.05 eV wide. Within that stretch it comes nearest at 0.48 eV, where ε is −80 + 95i along a, 32 + 77i along b and −23 + 116i along c.", "The remaining notes are on the crystal's structure and ground state.", "The crystal's relaxation moved far from the starting structure."]}, "run_times": {"this_property": ["r²SCAN single point with independent-particle optics (18 atoms, 180 k-points, 90-point k-mesh for the optics, 288 bands, k·p interpolation between the k-points): 2.4 min on 16 vCPUs (Intel Xeon)."]}}